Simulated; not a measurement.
{"formula": "KCu2AsBr6", "space_group": "R-3", "property": "spin–orbit splittings at the band edges", "method": {"name": "r²SCAN with spin–orbit coupling", "program": "dft", "known_error": "In our tests on 11 semiconductors with no atom heavier than tellurium, r²SCAN's split-off energies were typically 5% under the measured ones (in Carrier and Wei, arXiv:cond-mat/0403409), while its gaps are usually too narrow, and its spin splittings have had only one test against measurement (Sakano et al., arXiv:1205.3005)."}, "notes": ["The bands, and so the gap, were made self-consistent with spin–orbit coupling, with no atom moved.", "The crystal has an inversion, which with time reversal keeps every level twofold, so no band's spins are split.", "Coordinates of k are in the reciprocal axes of the conventional cell.", "The remaining notes are on the crystal's structure and ground state.", "r²SCAN binds monovalent Cu in halides too weakly against divalent Cu and the metal, by 0.3 to 0.5 eV for each Cu atom in our tests against measurement. So it makes the real CuCl, CuBr and CuI unstable, and halides with less Cu too stable.", "r²SCAN+rVV10 puts Cu's and Ag's filled d levels too high, so such a compound's gap is typically 1 to 2 eV too narrow, and can close."], "structure": {"cell": {"a": 7.077, "c": 20.451}, "sites": [["K", "3a", 0, 0, 0], ["Cu", "6c", 0, 0, 0.2313], ["As", "3b", 0, 0, 0.5], ["Br", "18f", 0.0132, 0.3717, 0.0914]], "relaxed_in": "r²SCAN+rVV10", "starting_structure": "a calculated one from the Alexandria database"}, "values": {"r²SCAN_gap_without_the_coupling_eV": 1.87, "r²SCAN_gap_with_the_coupling_eV": 1.83, "valence_top_at": "zone-boundary point k = (0, 0, 1.5)", "conduction_bottom_at": "near k = (0, 0, 0.75)", "valence_spin_splitting_meV": 0, "valence_spin_splitting_coefficient_α_eV_Å": 0, "conduction_spin_splitting_meV": 0, "conduction_spin_splitting_coefficient_α_eV_Å": 0}, "ground_state": {"method": "r²SCAN+rVV10", "program": "dft", "energy_above_hull_meV_per_atom": 86, "magnetic_order": "none"}, "notes_on_the_results": {"notes": ["Without the coupling, neither edge is a threefold level that lies clear of the other bands, so no split-off energy is given."]}, "run_times": {"this_property": ["r²SCAN single point, 2 runs (10 atoms): 5 s (50 k-points) and 15 s (162 k-points) on 4 vCPUs (Intel Xeon).", "r²SCAN single point with band energies, 2 runs (10 atoms, 50 k-points): 14 s (bands at 37 k-points) and 16 s (bands at 46 k-points) on 4 vCPUs (Intel Xeon).", "r²SCAN+SOC single point with band energies (10 atoms, 50 k-points, with a search for the band edges over many further k-points): 9 s on 16 vCPUs (Intel Xeon).", "Together these used 5.7 vCPU-minutes."]}}